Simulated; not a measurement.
{"material": "amorphous Hf₀.₉Y₀.₁O₁.₆₇N₀.₁₉ on 4H-SiC", "family": "amorphous insulators on GaN and silicon carbide", "design": {"channel": "4H-SiC", "host": "Hf", "guest": "Y", "share": 0.1, "nitrogen": 0.1}, "what": "one cell of amorphous Hf₀.₉Y₀.₁O₁.₆₇N₀.₁₉", "formula": "Hf32Y3N7O58", "method": "Quenched from the melt with the learned potential PET-MAD, which also gave the vibrations, and relaxed with its cell in r²SCAN (our DFT code). The gap with vibrations is from one snapshot, so its difference from the gap at rest is noisy. A gap is at Γ. It passes over one filled level for every 20 anions, and up to as many empty ones that are spread over fewer than ten atoms. The optical permittivity is from r²SCAN in VASP.", "check_against_measurements": {"summary": "Barriers for holes were compared with 18 photoemission values from three groups, mostly of simple oxides on GaN. A change of insulator within one group's values was 0.63 eV off, against 1.03 eV for predicting no change, but among the metal oxides alone it was hardly better than predicting no change. Barriers for electrons failed the same check (1.6 eV off, no better than no change), and oxynitrides, the interface's own dipole and the other properties are unchecked.", "properties": {"barrier for holes": {"bar": "missed, with an error in a change of 0.63 eV, where 0.5 was allowed and predicting no change gives 1.03", "least_change_taken_as_resolved": "0.65 eV"}}, "failed": {"barrier for electrons": "an error in a change of 1.63 eV, against a bar of 0.50 and 1.60 for predicting no change"}}, "known_limit": "Against 12 measured cases on GaN and SiC, ten of this method's conduction edges were within about 0.8 eV, as often high as low. MgO's was about 3 eV too low, and that of an oxide of Al and Ti 1.5 eV too high. So a change in the barrier for electrons between insulators was no better than predicting none.", "caveats": ["By our own rule, a cell is partly crystallised if its cations' strongest Bragg peak is over half a perfect crystal's. Glassy ones have 0.15 to 0.4 of it, and some lie between.", "The hybrid's gaps of these glasses can miss those of real films by about 2 eV either way. Silica's is 9.9 eV against a measured 8.9 (Afanas'ev and Stesmans, 2000), and MgO's barriers on GaN are 2.3 eV for holes and 0.1 for electrons, against a measured 1.2 and 2.8 (Supardan and colleagues, 2019)."], "quench_ps": 13.8, "partly_crystallised": false, "density_g_cm3": 8.349, "optical_permittivity_zz": 4.16, "gap_ev": {"r2scan": 4.014, "hse06": 4.922, "dielectric_dependent_pbe0": 5.593, "dielectric_dependent_pbe0_with_vibrations": 5.317}, "cations": {"Hf": {"anions_around": 5.969, "median_bond_angstrom": 2.098}, "Y": {"anions_around": 6.667, "median_bond_angstrom": 2.266}}, "largest_force_left_ev_angstrom": 0.043, "structure_from_learned_potential": {"lattice_angstrom": [[11.183, 0.0, 0.0], [0.0, 11.183, 0.0], [0.0, 0.0, 11.183]], "sites_fractional": [["O", 0.9116, 0.8534, 0.9006], ["Hf", 0.3472, 0.1903, 0.249], ["Hf", 0.283, 0.715, 0.6211], ["Hf", 0.8735, 0.4308, 0.7132], ["O", 0.0971, 0.3888, 0.0634], ["O", 0.806, 0.0537, 0.6684], ["O", 0.8133, 0.7096, 0.2058], ["Hf", 0.2179, 0.1099, 0.7845], ["Hf", 0.514, 0.4774, 0.6645], ["Y", 0.522, 0.3954, 0.0174], ["O", 0.8806, 0.5676, 0.8335], ["O", 0.8608, 0.2149, 0.302], ["Hf", 0.2758, 0.7716, 0.3337], ["Hf", 0.4585, 0.1121, 0.9662], ["O", 0.2489, 0.4721, 0.2258], ["O", 0.6171, 0.731, 0.0109], ["O", 0.0513, 0.4691, 0.6606], ["O", 0.5713, 0.7998, 0.2793], ["Hf", 0.674, 0.6125, 0.892], ["N", 0.2632, 0.9765, 0.6621], ["Hf", 0.7851, 0.2267, 0.9778], ["Hf", 0.2221, 0.3876, 0.6633], ["O", 0.1669, 0.881, 0.4324], ["O", 0.3693, 0.8955, 0.2505], ["N", 0.768, 0.0551, 0.9161], ["O", 0.8783, 0.7996, 0.6423], ["O", 0.9784, 0.4086, 0.3407], ["Y", 0.6384, 0.1521, 0.7307], ["O", 0.1649, 0.6361, 0.9184], ["Hf", 0.1726, 0.5586, 0.0892], ["N", 0.3404, 0.1029, 0.4146], ["O", 0.1103, 0.7456, 0.6497], ["Hf", 0.8918, 0.9784, 0.0387], ["O", 0.5109, 0.0988, 0.2517], ["O", 0.4122, 0.3234, 0.3442], ["O", 0.7689, 0.9778, 0.1748], ["O", 0.5668, 0.6523, 0.6148], ["Hf", 0.4874, 0.8007, 0.1086], ["O", 0.9916, 0.5918, 0.1294], ["O", 0.6062, 0.9491, 0.7519], ["N", 0.4031, 0.2491, 0.0795], ["O", 0.3151, 0.4604, 0.9859], ["Hf", 0.7494, 0.6643, 0.6166], ["O", 0.2675, 0.1081, 0.9573], ["O", 0.4066, 0.643, 0.3055], ["O", 0.0128, 0.8842, 0.1271], ["Hf", 0.8078, 0.3481, 0.4148], ["O", 0.4866, 0.9553, 0.0295], ["O", 0.0142, 0.0182, 0.5436], ["Hf", 0.1998, 0.0478, 0.5148], ["O", 0.3844, 0.3311, 0.6104], ["N", 0.3151, 0.5482, 0.6972], ["Hf", 0.4786, 0.9714, 0.3843], ["O", 0.2381, 0.6324, 0.4623], ["O", 0.7406, 0.4739, 0.308], ["O", 0.6012, 0.3137, 0.6238], ["O", 0.9152, 0.8695, 0.3618], ["O", 0.3797, 0.7766, 0.7673], ["O", 0.0434, 0.0857, 0.8052], ["Hf", 0.7451, 0.8487, 0.3086], ["O", 0.8906, 0.2922, 0.574], ["O", 0.7105, 0.7301, 0.4525], ["O", 0.6694, 0.232, 0.1171], ["O", 0.6536, 0.2485, 0.4019], ["O", 0.8723, 0.365, 0.0944], ["Hf", 0.0011, 0.2808, 0.1872], ["Hf", 0.49, 0.2392, 0.4939], ["Hf", 0.9575, 0.1432, 0.6607], ["Hf", 0.3527, 0.6167, 0.8767], ["N", 0.4196, 0.8211, 0.5031], ["Hf", 0.5323, 0.6835, 0.4353], ["Y", 0.0135, 0.7065, 0.8222], ["O", 0.8428, 0.2824, 0.8084], ["Hf", 0.993, 0.7482, 0.2305], ["O", 0.5921, 0.2446, 0.9025], ["Hf", 0.4438, 0.9345, 0.6807], ["O", 0.3658, 0.6927, 0.0422], ["O", 0.1756, 0.2104, 0.1867], ["Hf", 0.6938, 0.1321, 0.2603], ["O", 0.1918, 0.4101, 0.4791], ["O", 0.664, 0.9912, 0.3867], ["Hf", 0.7798, 0.9167, 0.7862], ["N", 0.5161, 0.5277, 0.8542], ["O", 0.1716, 0.7076, 0.208], ["O", 0.1506, 0.1978, 0.6202], ["O", 0.2197, 0.2957, 0.8231], ["O", 0.5184, 0.0713, 0.5613], ["O", 0.7137, 0.7439, 0.7776], ["Hf", 0.3285, 0.4849, 0.3784], ["O", 0.6933, 0.5001, 0.035], ["O", 0.939, 0.1507, 0.0688], ["O", 0.8588, 0.5213, 0.5404], ["Hf", 0.8174, 0.5245, 0.1602], ["Hf", 0.0037, 0.8359, 0.5153], ["Hf", 0.2373, 0.2906, 0.0084], ["O", 0.488, 0.5062, 0.4753], ["O", 0.7041, 0.5053, 0.7107], ["O", 0.0132, 0.6769, 0.4112], ["O", 0.428, 0.0944, 0.7884], ["Hf", 0.0407, 0.5139, 0.475]]}, "structure_after_r2scan": {"lattice_angstrom": [[11.36, -0.039, 0.217], [-0.039, 11.008, -0.176], [0.217, -0.176, 11.148]], "sites_fractional": [["O", 0.9063, 0.8468, 0.894], ["Hf", 0.3464, 0.1765, 0.2469], ["Hf", 0.276, 0.7245, 0.624], ["Hf", 0.8702, 0.4333, 0.7128], ["O", 0.1005, 0.386, 0.0671], ["O", 0.8083, 0.0528, 0.6704], ["O", 0.8165, 0.7142, 0.1987], ["Hf", 0.2121, 0.1072, 0.7875], ["Hf", 0.5094, 0.48, 0.6637], ["Y", 0.5213, 0.3935, 0.0147], ["O", 0.8711, 0.5668, 0.8448], ["O", 0.8593, 0.2142, 0.2992], ["Hf", 0.2772, 0.7661, 0.3319], ["Hf", 0.4565, 0.1083, 0.9563], ["O", 0.242, 0.4781, 0.2336], ["O", 0.6227, 0.7311, 0.0157], ["O", 0.0481, 0.4739, 0.669], ["O", 0.5728, 0.8035, 0.2821], ["Hf", 0.6755, 0.6102, 0.8899], ["N", 0.2607, 0.9688, 0.6601], ["Hf", 0.7943, 0.2276, 0.9805], ["Hf", 0.2193, 0.3898, 0.6691], ["O", 0.1682, 0.8779, 0.4326], ["O", 0.3715, 0.8942, 0.2526], ["N", 0.7728, 0.0527, 0.9216], ["O", 0.8693, 0.8021, 0.6345], ["O", 0.9869, 0.4021, 0.3473], ["Y", 0.6416, 0.1566, 0.7206], ["O", 0.1686, 0.635, 0.9221], ["Hf", 0.1741, 0.558, 0.0916], ["N", 0.3438, 0.1008, 0.4181], ["O", 0.1016, 0.746, 0.6521], ["Hf", 0.8946, 0.9752, 0.0349], ["O", 0.5148, 0.0964, 0.254], ["O", 0.4065, 0.3173, 0.3392], ["O", 0.7729, 0.9774, 0.1747], ["O", 0.5671, 0.6508, 0.6108], ["Hf", 0.4901, 0.8047, 0.1109], ["O", 0.9936, 0.5906, 0.128], ["O", 0.6028, 0.9577, 0.7542], ["N", 0.404, 0.2433, 0.0793], ["O", 0.3177, 0.4602, 0.9911], ["Hf", 0.7465, 0.6653, 0.61], ["O", 0.2639, 0.1037, 0.957], ["O", 0.4089, 0.6381, 0.3059], ["O", 0.015, 0.8818, 0.1182], ["Hf", 0.8108, 0.3505, 0.4151], ["O", 0.4865, 0.9556, 0.0265], ["O", 0.0156, 0.0191, 0.5447], ["Hf", 0.2011, 0.0458, 0.517], ["O", 0.3796, 0.333, 0.6098], ["N", 0.3125, 0.5548, 0.6981], ["Hf", 0.4843, 0.9691, 0.3865], ["O", 0.2348, 0.6328, 0.4657], ["O", 0.7555, 0.4785, 0.3074], ["O", 0.5936, 0.3161, 0.6223], ["O", 0.9145, 0.87, 0.3636], ["O", 0.378, 0.7823, 0.77], ["O", 0.0389, 0.0845, 0.8078], ["Hf", 0.7475, 0.8511, 0.3101], ["O", 0.8862, 0.2908, 0.5733], ["O", 0.7083, 0.7289, 0.4477], ["O", 0.6734, 0.2356, 0.1159], ["O", 0.6525, 0.2581, 0.3992], ["O", 0.8801, 0.3653, 0.0957], ["Hf", 0.0042, 0.2802, 0.1888], ["Hf", 0.4866, 0.2418, 0.4888], ["Hf", 0.9569, 0.1464, 0.6664], ["Hf", 0.3542, 0.6241, 0.8769], ["N", 0.4197, 0.8191, 0.5041], ["Hf", 0.5328, 0.6799, 0.4333], ["Y", 0.0162, 0.6961, 0.8295], ["O", 0.844, 0.2809, 0.8056], ["Hf", 0.9944, 0.7519, 0.2281], ["O", 0.5884, 0.2376, 0.8992], ["Hf", 0.4439, 0.9372, 0.6801], ["O", 0.3684, 0.6992, 0.0452], ["O", 0.1772, 0.2089, 0.1909], ["Hf", 0.6928, 0.135, 0.2574], ["O", 0.1918, 0.4084, 0.4857], ["O", 0.666, 0.9971, 0.3875], ["Hf", 0.7753, 0.9172, 0.7877], ["N", 0.5142, 0.5296, 0.8527], ["O", 0.1712, 0.7136, 0.2059], ["O", 0.149, 0.1978, 0.6261], ["O", 0.2205, 0.2958, 0.8272], ["O", 0.5186, 0.0729, 0.5578], ["O", 0.7056, 0.7438, 0.7753], ["Hf", 0.3272, 0.4804, 0.3799], ["O", 0.6934, 0.4935, 0.0309], ["O", 0.9434, 0.1498, 0.0652], ["O", 0.8649, 0.5245, 0.5417], ["Hf", 0.8177, 0.5276, 0.1518], ["Hf", 0.0016, 0.8358, 0.5152], ["Hf", 0.2414, 0.2882, 0.0128], ["O", 0.486, 0.5012, 0.471], ["O", 0.7046, 0.5057, 0.707], ["O", 0.0163, 0.6759, 0.407], ["O", 0.4177, 0.0975, 0.7814], ["Hf", 0.0463, 0.516, 0.4774]]}, "run_times": ["r²SCAN and HSE06 on the channel's crystal in our DFT code (8 atoms): 8 s on 16 vCPUs (Intel Xeon).", "melt, quench and vibrations of the glass with PET-MAD, 6 runs (100 atoms): 1,628 to 2,664 s each on 4 vCPUs (AMD EPYC).", "r²SCAN relaxation of the glass in our DFT code, 6 runs (100 atoms): 300 to 1,150 s each on 16 vCPUs (Intel Xeon).", "levels of the glass in our DFT code, once with HSE06 and twice with dielectric-dependent PBE0, 6 runs (100 atoms): 595 to 1,118 s each on 16 vCPUs (Intel Xeon).", "melt and quench of the insulator on the channel with PET-MAD, 10 runs (271 atoms): 1,139 to 1,731 s each on 16 vCPUs (AMD EPYC).", "r²SCAN relaxation of the stack in our DFT code, 10 runs (367 atoms): 329 to 711 s each on 16 vCPUs (Intel Xeon)."]}